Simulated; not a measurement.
{"formula": "KMnGa2(PO4)3·2H2O", "space_group": "C2/c", "property": "electronic permittivity and Born charges", "method": {"name": "HSE06 perturbation theory, with the ions held, on the structure from r²SCAN+U (U = 1.7 eV on Mn), in its magnetic order", "program": "dft", "known_error": "In our tests of HSE06 on 15 magnetic insulators, beside four in which it gave no value or didn't finish, the electronic permittivity was typically 6% from the measured one, and no crystal's mean error was much over 10%, except in two compounds of Eu, whose values were 20 and 51% too high, but no tested crystal was molecular or hydrogen-bonded."}, "notes": ["The indices and the reflectance, at normal incidence, hold well below the gap and above the vibrations, and the polarisability is by Clausius and Mossotti's relation. A single permittivity is a mean over directions, and the single index and the reflectance follow from the mean electronic permittivity. The principal indices are listed lowest first, and the birefringence is their spread.", "Tensors have x along a and y in the plane of a and b, and a Born tensor is that of the atom at its site's listed position, with a row for each direction of the field. An element's sites are numbered in the structure's order.", "The structure's stability wasn't tested in HSE06.", "The remaining notes are on the crystal's structure and ground state.", "In our tests on oxides of divalent Mn or Ni, the gap in r²SCAN with a U was mostly too narrow, by up to 1.8 eV.", "r²SCAN+U can choose the wrong magnetic order, or give one to a crystal that really has none."], "caution": "The crystal's structure or ground state is in some doubt; see the notes after the results.", "structure": {"cell": {"a": 13.552, "b": 10.124, "c": 8.869, "beta": 107.56}, "sites": [["K", "4e", 0, 0.1382, 0.25], ["Mn", "4e", 0, 0.7829, 0.25], ["Ga", "8f", 0.1693, 0.4264, 0.5683], ["H", "8f", 0.144, 0.2661, 0.0576], ["H", "8f", 0.1504, 0.1175, 0.0126], ["P", "4e", 0, 0.4966, 0.25], ["P", "8f", 0.2125, 0.1261, 0.6802], ["O", "8f", 0.0591, 0.4036, 0.3833], ["O", "8f", 0.0704, 0.4065, 0.6955], ["O", "8f", 0.1046, 0.0964, 0.6877], ["O", "8f", 0.1027, 0.1918, 1.0015], ["O", "8f", 0.204, 0.4081, 0.1607], ["O", "8f", 0.2299, 0.0432, 0.5447], ["O", "8f", 0.2341, 0.2732, 0.6591]], "relaxed_in": "r²SCAN+U (U = 1.7 eV on Mn)", "starting_structure": "a measured one from the Crystallography Open Database"}, "values": {"electronic_permittivity": 2.5, "refractive_index": 1.58, "principal_refractive_indices": [1.569, 1.587, 1.589], "birefringence": 0.02, "reflectance_below_the_gap": 0.051, "electronic_polarisability_Å3_per_formula_unit": 23.1, "electronic_permittivity_tensor": [[2.51, 0, -0.02], [0, 2.52, 0], [-0.02, 0, 2.47]], "born_charges_e": [{"site": "K", "mean": 1.25, "tensor": [[1.25, 0, -0.03], [0, 1.34, 0], [-0.02, 0, 1.16]]}, {"site": "Mn", "mean": 2.31, "tensor": [[2.55, 0, -0.04], [0, 2.27, 0], [-0.02, 0, 2.1]]}, {"site": "Ga", "mean": 3.21, "tensor": [[3.34, 0.17, -0.38], [-0.35, 2.97, -0.1], [-0.36, 0.11, 3.32]]}, {"site": "H1", "mean": 0.58, "tensor": [[0.34, 0.2, 0.11], [0.18, 0.81, 0.3], [0.12, 0.4, 0.58]]}, {"site": "H2", "mean": 0.55, "tensor": [[0.44, -0.26, -0.04], [-0.3, 0.84, -0.1], [0.01, -0.16, 0.38]]}, {"site": "P1", "mean": 3.43, "tensor": [[3.41, 0, 0.29], [0, 3.28, 0], [0.03, 0, 3.62]]}, {"site": "P2", "mean": 3.51, "tensor": [[3.53, -0.38, -0.07], [-0.3, 3.49, -0.3], [-0.08, -0.13, 3.51]]}, {"site": "O1", "mean": -1.69, "tensor": [[-1.43, 0.25, -0.58], [0.26, -1.34, 0.51], [-0.55, 0.55, -2.28]]}, {"site": "O2", "mean": -1.71, "tensor": [[-2.14, 0.32, 0.55], [0.25, -1.67, -0.08], [0.58, -0.19, -1.34]]}, {"site": "O3", "mean": -1.63, "tensor": [[-2.51, 0.13, 0.2], [0.19, -1.27, -0.01], [0.24, -0.02, -1.1]]}, {"site": "O4", "mean": -1.08, "tensor": [[-0.82, 0.05, -0.1], [0.08, -1.2, -0.05], [-0.11, -0.06, -1.22]]}, {"site": "O5", "mean": -1.79, "tensor": [[-1.42, 0.26, -0.5], [0.31, -1.75, 0.6], [-0.5, 0.41, -2.19]]}, {"site": "O6", "mean": -1.74, "tensor": [[-1.77, 0.17, 0.67], [0.2, -1.54, -0.43], [0.6, -0.45, -1.9]]}, {"site": "O7", "mean": -1.72, "tensor": [[-1.16, 0.14, 0.02], [-0.01, -2.79, 0.45], [0.06, 0.53, -1.2]]}]}, "ground_state": {"method": "r²SCAN+U", "program": "dft", "energy_above_hull_meV_per_atom": 0, "magnetic_order": "ferromagnetic", "kind_of_order_is_decided_in_this_method": false}, "notes_on_the_results": {"notes": ["The remaining notes are on the crystal's structure and ground state.", "The magnetic order is undecided, since the lowest states are too close to rank with confidence.", "The gap depends on the order: in r²SCAN+U and on the same k-points, another state, with opposed spins and no net moment, has a gap that is 0.07 eV wider."]}, "run_times": {"this_property": ["HSE06 single point (50 atoms, 9 k-points, spin-polarised): 1.7 min on 16 vCPUs (Intel Xeon).", "HSE06 DFPT permittivity and Born charges with their ground state (50 atoms, 9 k-points, further k-points of its own for the field's response, spin-polarised): 13 min on 32 vCPUs (Intel Xeon).", "Together these used 7.5 vCPU-hours."]}}